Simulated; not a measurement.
{"formula": "RbSbS2", "space_group": "P-1", "property": "band gap under pressure", "method": {"name": "r²SCAN+rVV10, from cells of slightly less and more volume with the shape and atoms relaxed, at 0 K", "program": "dft", "known_error": "In our tests of r²SCAN on nine mostly stiff crystals without moments, the gap's dE/d ln V was on average 1.0 eV from the measured one and its dE/dP 7 meV per GPa, though a soft crystal's error per GPa can be many times that."}, "notes": ["The slopes leave out spin–orbit coupling, which can change them.", "The remaining notes are on the crystal's structure and ground state.", "A measured crystal that otherwise matches it is reported with a distortion to a lower symmetry, which the calculated one lacks.", "The gap in r²SCAN+rVV10 is typically 20 to 30% too narrow, by our tests."], "caution": "Some of these results are doubtful; see the notes after them.", "structure": {"cell": {"a": 6.449, "b": 6.466, "c": 12.098, "alpha": 101.12, "beta": 99.45, "gamma": 103.98}, "sites": [["Rb", "2i", 0.1703, 0.436, 0.3467], ["Rb", "2i", 0.2116, 0.8905, 0.078], ["Sb", "2i", 0.2848, 0.9875, 0.5871], ["Sb", "2i", 0.3054, 0.4164, 0.8462], ["S", "2i", 0.2614, 0.0236, 0.8179], ["S", "2i", 0.2918, 0.3752, 0.6239], ["S", "2i", 0.3053, 0.4224, 0.0921], ["S", "2i", 0.328, 0.983, 0.3666]], "relaxed_in": "r²SCAN+rVV10", "starting_structure": "a measured one from the Crystallography Open Database"}, "values": {"gap_slope_with_pressure_meV_per_GPa": -51.9, "gap_slope_with_log_volume_eV": 1.09, "least_direct_gap_slope_with_log_volume_eV": 0.16, "hydrostatic_bulk_modulus_GPa": 21.0}, "ground_state": {"method": "r²SCAN+rVV10", "program": "dft", "energy_above_hull_meV_per_atom": 0, "band_gap_eV": 2.14, "band_gap_with_spin_orbit_eV": 2.12, "magnetic_order": "none"}, "notes_on_the_results": {"notes": ["With 2% less and more volume (steps of 0.02 in ln V), and the shape and atoms relaxed, the pressure changes by +0.45 and −0.40 GPa, which is a bulk modulus of 21.0 GPa. Each 1% of volume changes a by 0.40%, b by 0.38% and c by 0.22%, and the angles too.", "The r²SCAN+rVV10 gap changes by −23 meV when squeezed and by +21 meV when stretched, so dE/d ln V is 1.09 eV and dE/dP is −51.9 meV per GPa.", "The least direct gap changes by −3 meV when squeezed and by +3 meV when stretched, so its dE/d ln V is 0.16 eV and its dE/dP is −7.6 meV per GPa.", "A slope of under 1 eV in the volume is within the method's error, so even its sign is unsure.", "The remaining notes are on the crystal's structure and ground state.", "The crystal's relaxation began in space group P1 with 16 atoms in the primitive cell, and ended within 0.03 Å of the higher symmetry of space group P-1.", "Only estimates put some other structures of this formula higher, so one may still be lower. They rest partly on a stored DFT result in the DFT code's r²SCAN, shifted by a fit to the scale of the DFT code's r²SCAN+rVV10, and partly on a structure that a learned potential relaxed, and DFT didn't."]}, "run_times": {"this_property": ["r²SCAN+rVV10 relaxation in a fixed cell, 9 runs (16 atoms, 100 k-points): from 22 s (1 step) to 65 s (6 steps) on 16 vCPUs (AMD EPYC), summing to 7.7 min.", "r²SCAN+rVV10 single point with band energies, 3 runs (16 atoms, 24 k-points, bands at 63 k-points): 17 to 21 s each on 16 vCPUs (AMD EPYC), summing to 55 s.", "Together these used 2.3 vCPU-hours."]}}